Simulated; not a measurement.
{"material": "amorphous Ge₁₅P₁₀Se₄₀Te₃₅", "nominal_atomic_percent": {"Ge": 15.0, "P": 10.0, "Se": 40.0, "Te": 35.0}, "how_its_cells_were_made": "A learned potential (a NEP) cooled 6 melts of about 100 atoms (starting temperature 1200 K) at 0.7 K/ps, under 0.3 GPa, and another, PET-MAD, annealed them. VASP, in r²SCAN+rVV10 without spin, then relaxed each glass's atoms and volume at 0 K. The melts were cooled under a load, which was chosen to bring six trial glasses near their measured densities. So fast a quench leaves more disorder than a real glass has, and the composition may really crystallise or unmix.", "cell": "Number 4 of 6. One cell's values scatter about the glass's.", "atoms_in_the_cell": {"Ge": 15, "P": 10, "Se": 40, "Te": 35}, "structure": {"method": "A learned potential's quench, last relaxed in r²SCAN+rVV10 by our DFT code.", "cubic_cell_side_angstrom": 14.736, "positions_angstrom": {"Ge": [[2.66, 1.28, 1.68], [14.28, 10.2, 13.86], [7.1, 9.8, 9.47], [2.54, 6.92, 6.9], [7.46, 13.7, 14.57], [10.41, 10.84, 8.29], [8.42, 6.03, 0.88], [6.04, 10.88, 0.36], [13.73, 0.41, 2.07], [0.51, 13.85, 5.18], [10.52, 0.9, 0.43], [6.7, 4.09, 3.2], [12.59, 7.37, 13.19], [11.79, 7.85, 7.71], [4.38, 7.64, 9.21]], "P": [[11.05, 9.57, 4.9], [6.4, 12.77, 11.34], [7.52, 7.6, 3.82], [11.79, 4.63, 6.48], [1.47, 3.94, 13.73], [14.47, 5.53, 11.55], [2.34, 11.86, 13.45], [1.18, 6.81, 4.09], [3.66, 3.77, 14.26], [11.93, 10.92, 6.41]], "Se": [[0.7, 0.73, 0.41], [7.75, 7.53, 9.74], [12.83, 5.79, 8.19], [12.77, 2.72, 7.22], [0.67, 4.39, 1.11], [5.15, 13.05, 14.54], [7.74, 8.23, 1.63], [9.69, 10.72, 3.63], [0.04, 11.95, 3.98], [10.69, 8.83, 9.57], [5.79, 6.13, 4.0], [2.01, 7.37, 9.19], [14.07, 8.1, 0.24], [10.38, 8.23, 13.25], [4.76, 9.99, 9.16], [1.58, 6.06, 12.83], [6.7, 4.42, 0.84], [12.17, 10.72, 13.0], [1.43, 5.19, 5.76], [10.19, 7.69, 5.94], [7.93, 14.23, 12.27], [5.8, 6.68, 10.85], [7.78, 10.92, 11.45], [13.58, 6.73, 4.18], [1.95, 8.61, 5.34], [12.05, 2.07, 1.82], [14.08, 13.9, 7.28], [4.03, 1.53, 14.45], [4.88, 6.6, 7.15], [11.22, 13.44, 0.03], [8.11, 10.91, 7.6], [13.46, 9.39, 7.01], [12.77, 5.0, 13.04], [6.92, 3.42, 12.46], [13.76, 7.68, 11.1], [8.32, 11.55, 0.51], [0.64, 11.93, 0.3], [14.66, 1.18, 4.11], [5.23, 2.42, 3.85], [8.91, 3.48, 3.87]], "Te": [[6.95, 13.55, 4.78], [9.65, 13.05, 5.37], [4.31, 7.22, 0.33], [7.71, 2.82, 10.1], [12.61, 8.8, 3.04], [9.0, 6.08, 13.11], [4.39, 3.9, 11.82], [3.61, 13.9, 2.92], [1.47, 3.31, 9.83], [10.62, 1.91, 12.76], [8.13, 0.9, 1.43], [3.07, 14.25, 5.58], [5.55, 8.99, 13.32], [9.46, 0.51, 7.41], [12.69, 12.75, 2.26], [1.4, 9.97, 12.04], [2.58, 9.01, 1.39], [2.69, 3.76, 2.58], [0.68, 12.0, 8.34], [11.19, 12.87, 9.74], [5.12, 1.07, 10.38], [7.16, 1.42, 5.79], [1.62, 13.94, 12.17], [4.56, 10.56, 2.68], [3.41, 2.07, 8.37], [2.72, 13.17, 9.81], [6.5, 13.71, 8.95], [6.17, 9.54, 4.68], [13.4, 11.5, 10.69], [12.98, 0.44, 12.48], [9.39, 4.65, 7.37], [14.04, 1.48, 10.16], [10.05, 4.51, 10.04], [10.19, 5.41, 2.66], [11.55, 1.13, 5.65]]}}, "density": {"method": "The volume that VASP's r²SCAN+rVV10 gave after the learned potential's quench.", "known_error": "It was about 4% under the measured density in 32 chalcogenide glasses and films.", "g_per_cm3": 4.68}, "thermal_conductivity": {"method": "Calculated by the harmonic theory of Allen and Feldman, in r²SCAN+rVV10 without spin, by our plane-wave PAW DFT code. That relaxed the cell's atoms again at its volume, to 0.003 eV/Å, and found its force constants by perturbation theory, at 300 eV and Γ. They were interpolated to 4×4×4 wavevectors, with the long-ranged forces of the Born charges. A mode's diffusivity sums its couplings to the others by the heat flux, and we gave that sum's delta function a Gaussian's standard deviation of 0.35 meV, which is four spacings of the lower half of the modes. The modes have Bose–Einstein statistics, and the structure is frozen at every temperature. Anharmonicity, the long free paths of sound waves, any electrons' heat and a film's interfaces are left out.", "known_error": "It usually reads low, and it failed its check on changes. For about 35 chalcogenide glasses and films at room temperature, it gave a median of about 0.75 of the measured value, and 0.6 to 1.15 for eight in ten. Most bulk selenides read about 0.7, as did Ge₂Sb₂Te₅, the best-measured film, while one laboratory's films and two Te-rich glasses mostly read high. It followed the changes among bulk Ge–Ga–Se glasses, but among like tellurides it did worse than assuming none. Other temperatures are unchecked, and many such glasses soften or crystallise below 600 K.", "cautions": ["Some of these results are doubtful; see the notes after them."], "at_300_k_w_per_m_k": 0.121, "along_x_y_and_z_at_300_k_w_per_m_k": [0.123, 0.123, 0.117], "by_temperature_w_per_m_k": {"100 K": 0.113, "150 K": 0.117, "200 K": 0.119, "250 K": 0.12, "300 K": 0.121, "400 K": 0.121, "500 K": 0.122, "600 K": 0.122}, "notes_on_the_results": {"cautions": ["In this cell, some interpolated modes away from Γ are imaginary, and are left out."]}}, "dielectric_response": {"method": "Perturbation theory in r²SCAN+rVV10 by our DFT code, on one shifted k-point, with the ions' part from the harmonic modes at Γ. One soft mode can dominate that part in a cell.", "known_error": "These weren't checked against measurements, and defect levels in a quenched cell's gap can inflate them. In 99 chalcogenide cells the electronic constant was a median 6% above that of a method in VASP, and the static one 9%. In this cell, the program warned that the k-points may be too few for this response.", "electronic_dielectric_constant": 10.1, "static_dielectric_constant": 16.7, "mean_born_charges_e": {"Ge": 2.4, "P": 0.91, "Se": -1.24, "Te": 0.12}}, "run_times": ["r²SCAN+rVV10 relaxation, perturbation theory with a field and Allen–Feldman sums in our DFT code (100 atoms): 1,345 s on 16 vCPUs (AMD EPYC)."]}